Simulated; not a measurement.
{"formula": "Ba3As14", "space_group": "P2_1/c", "property": "surface energy and band edges", "of": {"face": "(0 0 1)", "termination": "2 As (out of BaAs3), with As at 0.41 Å, As at 0.50 Å, As at 1.45 Å, BaAs (out of BaAs3) at 2.40 Å and As at 3.41 Å beneath it as cut"}, "method": {"name": "r²SCAN+rVV10 on a slab", "program": "dft"}, "notes": ["The cut isn't flat, but goes round some atoms.", "The cut breaks 12.8 Ba–As (3.33 to 3.85 Å) bonds per nm², besides 6.4 Ba–As (4.06 to 4.21 Å) contacts, for the two new faces together.", "The slab is bare and stoichiometric. A learned potential (PET-OMat) chose its cut and starting positions, from which r²SCAN+rVV10 relaxed it, with its middle held.", "The remaining notes are on the crystal's structure and ground state.", "The gap in r²SCAN+rVV10 is typically 20 to 30% too narrow, by our tests."], "caution": "Some of these results are doubtful; see the notes after them.", "values": {"surface_energy_J_per_m2": null, "ionisation_energy_eV": null, "electron_affinity_eV": null}, "structure": {"cell": {"a": 6.866, "b": 13.671, "c": 12.18, "beta": 124.09}, "sites": [["Ba", "2a", 0, 0, 0], ["Ba", "4e", 0.1816, 0.1565, 0.3742], ["As", "4e", 0.0409, 0.1437, 0.639], ["As", "4e", 0.2587, 0.2213, 0.1322], ["As", "4e", 0.2932, 0.5031, 0.1855], ["As", "4e", 0.3155, 0.079, 0.8724], ["As", "4e", 0.3438, 0.7183, 0.7202], ["As", "4e", 0.3539, 0.686, 0.5265], ["As", "4e", 0.3899, 0.5595, 0.8238]], "relaxed_in": "r²SCAN+rVV10", "starting_structure": "a measured one from the Crystallography Open Database", "slab": {"atoms": 102, "thickness_A": 30.3, "surface_cell": {"a": 6.87, "b": 13.67, "gamma": 90.0}}}, "ground_state": {"method": "r²SCAN+rVV10", "program": "dft", "energy_above_hull_meV_per_atom": 0, "magnetic_order": "none"}, "notes_on_the_results": {"notes": ["More than 3.5 Å below the face, neighbouring atoms move 0.7 Å against each other as the slab relaxes, so it may no longer be a piece of this crystal. So its figures are unreliable, and none is given as a value."], "on_the_method": {"known_error": "None applies, since it gives no value."}}, "run_times": {"this_property": ["The learned potential PET-OMat, first guess at the structure, which DFT may not use (34 atoms): 8 s on 4 vCPUs (AMD EPYC).", "The learned potential PET-OMat, screening and relaxations of candidate slabs, 3 runs (at most 128 atoms): from 75 s (1 face) to 4.7 min (12 faces) on 16 vCPUs (Intel Xeon), summing to 8.0 min.", "r²SCAN+rVV10 relaxation in a fixed cell, 6 runs (cell with vacuum): from 57 s (68 atoms, 3 k-points, 6 steps) to 4.8 min (102 atoms, 8 k-points, 7 steps) on 16 vCPUs (AMD EPYC), summing to 14 min.", "r²SCAN+rVV10 single point, 15 runs: from 15 s (34 atoms, 18 k-points) to 8.1 min (102 atoms, 32 k-points, cell with vacuum) on 16 vCPUs (AMD EPYC), summing to 25 min.", "r²SCAN+rVV10 single point with band energies, 5 runs: from 11 s (34 atoms, 12 k-points, bands at 1 k-point) to 7.7 min (102 atoms, 15 k-points, bands at 14 k-points, cell with vacuum) on 16 vCPUs (AMD EPYC), summing to 19 min.", "HSE06 single point with band energies (34 atoms, 6 k-points, bands at 6 k-points): 54 s on 32 vCPUs (AMD EPYC).", "HSE06 single point, 2 runs (68 atoms, 2 k-points, cell with vacuum): 2.8 to 3.2 min each on 16 vCPUs (AMD EPYC).", "Together these used 19 vCPU-hours.", "These runs were for 4 cuts of its faces together."]}}